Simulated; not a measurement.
{"formula": "Ca2Pd3Al5", "space_group": "Ibam", "property": "electric field gradients and quadrupole couplings", "method": {"name": "r²SCAN", "program": "our DFT code", "known_error": "In our tests on 74 crystals, 83 quadrupole couplings of various elements lay typically 10% from the measured ones, and within 25% four times in five, though small ones can be far off."}, "notes": ["The gradients are for atoms at rest. Vzz is the tensor's principal value of largest size. A coupling is the size of eQVzz/h, for the isotope's tabulated quadrupole moment Q (Stone, IAEA, INDC(NDS)-0833, 2021). A site's number counts its element's sites in the structure's order."], "caution": "Some of these results are doubtful; see the notes after them.", "values": {"sites": {"Ca": {"Vzz_1e21_V_per_m2": 1.52, "asymmetry": 0.14, "isotope": "43Ca", "quadrupole_coupling_size_MHz": 1.5, "highest_NQR_line_MHz": 0.321}, "Pd1": {"Vzz_1e21_V_per_m2": 1.52, "asymmetry": 0.48, "isotope": "105Pd", "quadrupole_coupling_size_MHz": 24.3, "highest_NQR_line_MHz": 7.0}, "Pd2": {"Vzz_1e21_V_per_m2": -4.15, "asymmetry": 0.55, "isotope": "105Pd", "quadrupole_coupling_size_MHz": 66.2, "highest_NQR_line_MHz": 18.9}, "Al1": {"Vzz_1e21_V_per_m2": 2.63, "asymmetry": 0.92, "Vzz_axis": "along a", "isotope": "27Al", "quadrupole_coupling_size_MHz": 9.33, "highest_NQR_line_MHz": 2.5}, "Al2": {"Vzz_1e21_V_per_m2": -1.26, "asymmetry": 0.34, "Vzz_axis": "along b (towards a neighbouring Pd)", "isotope": "27Al", "quadrupole_coupling_size_MHz": 4.46, "highest_NQR_line_MHz": 1.31}, "Al3": {"Vzz_1e21_V_per_m2": -2.36, "asymmetry": 0.65, "Vzz_axis": "towards a neighbouring Pd", "isotope": "27Al", "quadrupole_coupling_size_MHz": 8.36, "highest_NQR_line_MHz": 2.34}}}, "structure": {"cell": {"a": 10.187, "b": 12.871, "c": 5.751}, "sites": [["Ca", "8j", 0.2234, 0.3524, 0], ["Pd", "4a", 0, 0, 0.25], ["Pd", "8j", 0.0914, 0.6443, 0], ["Al", "4b", 0.5, 0, 0.25], ["Al", "8g", 0, 0.2076, 0.25], ["Al", "8j", 0.1721, 0.089, 0]], "relaxed_in": "r²SCAN", "starting_structure": "a calculated one from the Alexandria database"}, "ground_state": {"method": "r²SCAN", "program": "our DFT code", "energy_above_hull_meV_per_atom": 63, "magnetic_order": "none"}, "notes_on_the_results": {"notes": ["By Löwdin's projections, Al1's p orbital along the axis of Vzz holds 0.66 electrons, and the two across it 0.77 each on average; Al2's p orbital along the axis of Vzz holds 0.82 electrons, and the two across it 0.75 each on average; Al3's p orbital along the axis of Vzz holds 0.83 electrons, and the two across it 0.72 each on average. These counts move charge from anions to cations, so they compare only between sites with like neighbours, and to about 0.03 electron. In our tests an imbalance of under 0.2 electron followed the gradient poorly.", "The gradient at Pd1 and Pd2 is what is left of large parts that cancel. In our repeats of gradients over 0.3 × 10²¹ V/m² that passed our other checks, our DFT code's and VASP's sizes differed by over a quarter at 3 of 36 sites of Pd and 12 of 55 of Pt.", "At Ca, Pd1 and Pd2, a coarser mesh of k-points may change the gradient by up to a quarter, or by 0.04 × 10²¹ V/m² where it is small.", "Where the asymmetry is near 1, Vzz's sign and axis say little."]}, "run_times": {"this_property": ["Our DFT code, r²SCAN single point with electric field gradients, 2 runs (20 atoms): 13 s (288 k-points) and 18 s (540 k-points) on 16 vCPUs.", "Our DFT code, r²SCAN single point (20 atoms, 288 k-points): 11 s on 16 vCPUs (AMD EPYC).", "Together these used 11 vCPU-minutes."]}}